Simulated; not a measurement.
{"formula": "BaSrMnSe3", "space_group": "Pnma", "property": "electronic permittivity and Born charges", "method": {"name": "HSE06 perturbation theory, with the ions held, on the structure from r²SCAN+rVV10, in its magnetic order and averaged over that order's domains", "program": "dft", "known_error": "In our tests of HSE06 on 15 magnetic insulators, beside four in which it gave no value or didn't finish, the electronic permittivity was typically 6% from the measured one, and no crystal's mean error was much over 10%, except in two compounds of Eu, whose values were 20 and 51% too high."}, "notes": ["The indices and the reflectance, at normal incidence, hold well below the gap and above the vibrations, and the polarisability is by Clausius and Mossotti's relation. A single permittivity is a mean over directions, and the single index and the reflectance follow from the mean electronic permittivity. The principal indices are listed lowest first, and the birefringence is their spread.", "Tensors have x along a and y in the plane of a and b, and a Born tensor is that of the atom at its site's listed position, with a row for each direction of the field. An element's sites are numbered in the structure's order.", "The structure's stability wasn't tested in HSE06.", "The remaining notes are on the crystal's structure and ground state.", "Without a U, the gap in r²SCAN+rVV10 of a compound with moments on an open d shell can be several times too narrow.", "r²SCAN+rVV10 can choose the wrong magnetic order, or give one to a crystal that really has none."], "caution": "Some of these results are doubtful; see the notes after them.", "structure": {"cell": {"a": 8.972, "b": 4.302, "c": 17.705}, "sites": [["Ba", "4c", 0.2396, 0.25, 0.0408], ["Sr", "4c", 0.0774, 0.25, 0.7821], ["Mn", "4c", 0.1286, 0.25, 0.3639], ["Se", "4c", 0.0048, 0.25, 0.6016], ["Se", "4c", 0.1854, 0.25, 0.226], ["Se", "4c", 0.3823, 0.25, 0.4206]], "relaxed_in": "r²SCAN+rVV10", "starting_structure": "a calculated one from the Open Quantum Materials Database"}, "values": {"electronic_permittivity": 5.31, "refractive_index": 2.3, "principal_refractive_indices": [2.296, 2.305, 2.311], "birefringence": 0.015, "reflectance_below_the_gap": 0.156, "electronic_polarisability_Å3_per_formula_unit": 24.0, "electronic_permittivity_tensor": [[5.31, 0, 0], [0, 5.27, 0], [0, 0, 5.34]], "born_charges_e": [{"site": "Ba", "mean": 2.71, "tensor": [[2.84, 0, 0.03], [0, 2.24, 0], [0.13, 0, 3.06]]}, {"site": "Sr", "mean": 2.43, "tensor": [[2.43, 0, 0.38], [0, 2.67, 0], [0.47, 0, 2.19]]}, {"site": "Mn", "mean": 1.71, "tensor": [[1.55, 0, 0.04], [0, 1.97, 0], [0.06, 0, 1.6]]}, {"site": "Se1", "mean": -2.27, "tensor": [[-2.05, 0, 0.17], [0, -2.85, 0], [0.17, 0, -1.92]]}, {"site": "Se2", "mean": -2.27, "tensor": [[-2.2, 0, 0.02], [0, -2.02, 0], [0.07, 0, -2.6]]}, {"site": "Se3", "mean": -2.31, "tensor": [[-2.57, 0, -0.17], [0, -2.02, 0], [-0.08, 0, -2.33]]}]}, "ground_state": {"method": "r²SCAN+rVV10", "program": "dft", "energy_above_hull_meV_per_atom": 12, "magnetic_order": "antiferromagnetic"}, "notes_on_the_results": {"notes": ["Those differ slightly, which adds to the error of any difference between the runs, and can by itself fail a check.", "The field's k-mesh was a little too coarse. So HSE06's response is corrected by half of the change that PBEsol+U shows from that mesh to a converged one, since HSE06's electronic permittivity changed by about that share in our tests. Uncorrected, the mean electronic permittivity is 5.23."]}, "run_times": {"this_property": ["HSE06 single point (48 atoms, 4 k-points, spin-polarised): 2.0 min on 16 vCPUs (AMD EPYC).", "HSE06 DFPT permittivity and Born charges with their ground state (48 atoms, 4 k-points, spin-polarised): 8.2 h on 32 vCPUs (Intel Xeon).", "PBEsol+U single point, 2 runs (48 atoms, spin-polarised): 18 s (8 k-points) and 2.8 min (36 k-points) on 16 vCPUs.", "PBEsol+U single point with band energies, 2 runs (48 atoms, 36 k-points, spin-polarised): 44 s (bands at 5 k-points) and 83 s (bands at 34 k-points) on 16 vCPUs (AMD EPYC).", "PBEsol+U DFPT permittivity and Born charges with their ground state (48 atoms, 4 k-points, spin-polarised): 24 min on 16 vCPUs (Intel Xeon).", "PBEsol+U DFPT permittivity and Born charges with their ground state (48 atoms, 12 k-points, further k-points of its own for the field's response, spin-polarised): 3.0 min on 16 vCPUs (AMD EPYC).", "Together these used 272 vCPU-hours."]}}